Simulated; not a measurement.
{"material": "amorphous Al₇₁P₂₉ oxide", "nominal_atomic_percent": {"Al": 25.45, "O": 64.16, "P": 10.39}, "how_its_cells_were_made": "The learned potential PET-MAD-S 1.6 cooled 6 melts of about 100 atoms (starting temperature 3700 to 4400 K) at 82 to 96 K/ps, with its pressure corrected to DFT's, to 45% of their starting temperature, and then to 300 K in a few ps. VASP, in r²SCAN+rVV10 without spin, then relaxed each glass's atoms and volume at 0 K. Springs kept the hot anions from pairing. So fast a quench leaves more disorder than a real glass has, and the composition may really crystallise or unmix.", "cells": 6, "density": {"method": "The volume that VASP's r²SCAN+rVV10 gave after the learned potential's quench.", "known_error": "It was 4% from the measured density (root mean square) in 45 oxide glasses and dense films.", "g_per_cm3": 2.86}, "thermal_conductivity": {"method": "Calculated by the harmonic theory of Allen and Feldman, in r²SCAN+rVV10 without spin, by our plane-wave PAW DFT code. That relaxed each cell's atoms again at its volume, to 0.003 eV/Å, and found its force constants by perturbation theory, at 500 eV and Γ. They were interpolated to 4×4×4 wavevectors, with the long-ranged forces of the Born charges. A mode's diffusivity sums its couplings to the others by the heat flux, and we gave that sum's delta function a Gaussian's standard deviation of 1.5 to 1.6 meV, which is four spacings of the lower half of the modes. The modes have Bose–Einstein statistics, and the structure is frozen at every temperature. Anharmonicity, the long free paths of sound waves, any electrons' heat and a film's interfaces are left out.", "known_error": "It usually reads low, and it failed its check on films. For about 55 bulk oxide glasses at room temperature, it gave a median 0.8 of the measured value, and 0.65 to 1.1 for eight in ten. About a quarter of those were measured as diffusivities, which we multiplied by our own heat capacities. For 19 oxide and nitride films the median was 0.8 too, but that range was 0.5 to 1.6, and it predicted the changes between one laboratory's films no better than assuming none. In–Zn and In–Ga–Zn oxides read 0.45 to 0.75, and no oxide of Hf or Zr could be checked. Other temperatures are nearly unchecked, and the cold values can be much lower still, as Si₃N₄'s was at 100 K.", "numerical_tests": "In tests on three to fourteen oxide cells each, other k-points, a higher cutoff or HSE06 moved the value at 300 K by under 2%. Twice the atoms moved Al₂O₃'s by 2%, and SiO₂'s by −1 ± 8%. VASP's force constants, with our own sum, agreed within 3% in two cells.", "cautions": ["Some of these results are doubtful; see the notes after them."], "at_300_k_w_per_m_k": 1.08, "its_standard_error_over_the_cells": 0.02, "by_cell_at_300_k_w_per_m_k": {"1": 1.12, "2": 1.08, "3": 1.1, "4": 1.06, "5": 1.12, "6": 0.991}, "thermal_diffusivity_at_300_k_mm2_per_s": 0.5, "by_temperature_w_per_m_k": {"100 K": 0.465, "150 K": 0.692, "200 K": 0.862, "250 K": 0.988, "300 K": 1.08, "400 K": 1.2, "500 K": 1.27, "600 K": 1.32}, "notes_on_the_results": {"cautions": ["In cells 2 and 6, some interpolated modes away from Γ are imaginary, and are left out."]}}, "minimum_thermal_conductivity": {"method": "Cahill and Pohl's formula, for comparison, with the speeds of sound from Voigt's averages of VASP's r²SCAN+rVV10 elastic constants. For those a learned potential proposed how the ions follow a strain.", "known_error": "For about 75 oxides and nitrides, the value at 300 K was a median 1.0 times the measured one, and 0.7 to 1.6 for eight in ten. Such cells' Young's moduli average about a fifth under the measured ones, so the speeds are probably a tenth low.", "longitudinal_and_transverse_speeds_km_per_s": [6.96, 3.96], "at_300_k_w_per_m_k": 1.3, "at_high_temperature_w_per_m_k": 1.6}, "thermodynamics": {"method": "Our harmonic sums over the same r²SCAN+rVV10 modes of our DFT code, at constant volume.", "known_error": "They weren't checked against measurements. They leave out anharmonicity, expansion, the glass transition and the configurational entropy.", "heat_capacity_j_per_g_k": {"100 K": 0.24, "150 K": 0.401, "200 K": 0.543, "250 K": 0.66, "300 K": 0.756, "400 K": 0.895, "500 K": 0.985, "600 K": 1.04}, "vibrational_entropy_at_300_k_j_per_k_and_mole_of_atoms": 13.5, "zero_point_energy_mev_per_atom": 98.2}, "vibrations": {"method": "Our sums over the same harmonic r²SCAN+rVV10 modes and Allen–Feldman diffusivities of our DFT code, with the cells pooled. A participation ratio is 1 where all atoms share a mode's energy equally.", "known_error": "They weren't checked against measurements. In four cells of various glasses, VASP's wavenumbers agreed within about 5 cm⁻¹ (root mean square). So small a cell describes the lowest band poorly, and overstates a localised mode's participation ratio.", "columns": ["per cent of the modes", "their mean diffusivity in mm²/s", "per cent of the conductivity at 300 K", "their mean participation ratio at Γ", "per cent of the infrared intensity at Γ, by the Born charges of every cell"], "by_wavenumber_per_cm": {"0 to 100": [3.9, 1.004, 12.5, 0.38, 0.3], "100 to 200": [11.5, 0.682, 24.3, 0.5, 1.3], "200 to 300": [12.6, 0.57, 20.7, 0.48, 2.5], "300 to 400": [13.1, 0.486, 16.4, 0.45, 6.5], "400 to 500": [12.1, 0.402, 10.9, 0.45, 10.8], "500 to 600": [10.3, 0.362, 7.0, 0.43, 10.9], "600 to 700": [9.6, 0.293, 4.3, 0.37, 12.1], "700 to 800": [7.9, 0.234, 2.3, 0.27, 12.1], "800 to 900": [3.9, 0.171, 0.6, 0.12, 7.3], "900 to 1000": [2.9, 0.09, 0.2, 0.07, 6.6], "1000 to 1100": [4.8, 0.094, 0.2, 0.08, 10.2], "1100 to 1200": [5.2, 0.175, 0.4, 0.11, 13.5], "1200 to 1300": [2.1, 0.223, 0.1, 0.08, 5.6], "1300 to 1400": [0.2, 0.138, 0.0, 0.05, 0.4]}}, "dielectric_response": {"method": "Perturbation theory in r²SCAN+rVV10 by our DFT code, on a shifted 2×2×2 mesh, with the ions' part from the harmonic modes at Γ. One soft mode can dominate that part in a cell, so these are medians over every cell.", "known_error": "These weren't themselves checked against measurements. In 356 oxide cells both constants were a median 2% above those of a method in VASP, whose static constant erred by about 25% against measured oxides. That one was 1.6 to 1.8 times too high for five of nine films with much La or Zr, and only 0.4 to 0.6 of the four highest measured constants, those of Nb₂O₅, SrTa₂O₆, LaLuO₃ and a bismuth borate.", "electronic_dielectric_constant": 2.55, "static_dielectric_constant": 6.41, "mean_born_charges_e": {"Al": 2.81, "O": -1.68, "P": 3.51}}, "run_times": ["r²SCAN+rVV10 relaxation, perturbation theory with a field and Allen–Feldman sums in our DFT code, 6 runs (100 to 101 atoms): 303 to 385 s each on 16 vCPUs (AMD EPYC)."]}